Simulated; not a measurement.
{"formula": "Ti3Ge", "space_group": "Pmmn", "property": "optical response and colour of a metal", "method": {"name": "r²SCAN", "program": "dft", "known_error": "In our tests on 21 metals, its reflectance near 633 nm missed the measured one by 4 percentage points in the median, but by 19 to 28 in copper, TiN and AuAl₂, and in an earlier test by 38 in VN."}, "notes": ["The spectrum is that of independent particles, without local fields or spin–orbit coupling. The free electrons' damping isn't calculated, but taken as 0.1 eV. The transitions between bands are smeared by 0.1 eV, and their lifetimes, which would smooth peaks and dips, are left out.", "A reflectance is a flat surface's at normal incidence, and the colour is that of its mirror reflection in daylight. They and ε are means over polarisations. The film is free-standing and has that mean ε, and the sunlight is AM1.5G. The sphere is far smaller than the wavelength, and a value for a range is a mean over photon energy.", "These are the figures of the magnetic order that is given, and can change much with that order. The plasma energy and colour can be far off if the moments are false.", "The lowest plasmon is taken as the first energy at which ε₁ rises through zero with an ε₂ under 2, or under 5 if that zero is sharp. The strongest peak of energy loss can lie far higher. Over 8 eV ε₁ often grazes zero, so the plasmon can be many eV wide, and another zero could have counted. Its energy hasn't been tested against measurement."], "caution": "The crystal's structure or ground state is in some doubt; see the notes after the results.", "values": {"unscreened_plasma_energy_of_free_electrons_eV": 2.43, "least_unscreened_plasma_energy_over_polarisations_eV": 2.18, "polarisation_of_plasmon_and_onset": "along b", "lowest_plasmon_eV": 18.17, "interband_onset_eV": null, "reflectance_percent": {"450 nm": 49, "550 nm": 54, "633 nm": 55, "650 nm": 56}, "permittivity_at_633_nm": {"ε1": 0.86, "ε2": 23}, "interband_ε2": {"0.5 eV": 72, "0.75 eV": 48, "1 eV": 36, "1.25 eV": 30, "1.5 eV": 27, "2 eV": 22, "3 eV": 16, "5 eV": 8.7}, "colour_CIELAB": {"L*": 78, "a*": -1, "b*": 4, "C*": 4}, "sunlight_absorbed_by_an_opaque_piece_percent": 43, "daylight_through_a_10_nm_film_percent": 21, "width_of_hyperbolic_range_eV": 0.0, "absorption_of_a_small_sphere_in_water_um2_per_um3": {"400 to 700 nm": 14, "700 to 1350 nm": 4.5}, "mean_interband_ε2_from_800_to_2500_nm": 40}, "structure": {"origin_choice": 2, "cell": {"a": 4.533, "b": 5.447, "c": 5.18}, "sites": [["Ti", "2a", 0.25, 0.25, 0.1212], ["Ti", "4e", 0.25, 0.0017, 0.6471], ["Ge", "2b", 0.25, 0.75, 0.1692]], "relaxed_in": "r²SCAN", "starting_structure": "a calculated one from the Open Quantum Materials Database"}, "ground_state": {"method": "r²SCAN", "program": "dft", "energy_above_hull_meV_per_atom": 66, "magnetic_order": "antiferromagnetic", "kind_of_order_is_decided_in_this_method": false}, "notes_on_the_results": {"notes": ["The free electrons' plasma energy is 2.43 eV (2.3 along a, 2.8 along b and 2.2 along c). The plasmon is given for light polarised along b, where the crystal conducts best. That polarisation's ε₁ first rises through zero at 0.37 eV, but with an ε₂ of 101 that is too damped to count as a plasmon. The lowest zero that is sharp, or has little loss, is the plasmon at 18.17 eV.", "For light polarised along b, the ε₂ of the transitions between bands is already over 1 at 0.3 eV, the lowest energy that is looked at, so no onset is given. A clear window, in which it stays under 1 just above the plasmon, is looked for only where the plasmon lies under 5 eV.", "At 633 nm, by axis, ε is 2.4 + 26i along a, 3.5 + 20i along b and −3.3 + 24i along c. Depending on the polarisation, it reflects 56% along a, 51% along b and 59% along c, a contrast of 8 points.", "The absorption of a small sphere of it in water has no strong, clear peak between 0.5 and 5 eV, but rises to 59 μm² per μm³ by 5 eV. The sphere's plasmon needs ε₁ near −3.5 and a small ε₂.", "From 1.79 eV to 4.14 eV, ε₁ is negative for one polarisation and positive for another, and that is the widest of several such stretches. But to count as hyperbolic it has to be larger in size than ε₂ in both, and no such range is 0.05 eV wide. Within that stretch it comes nearest at 1.96 eV, where ε is 2.3 + 26i along a, 3.5 + 20i along b and −3.3 + 24i along c.", "The remaining notes are on the crystal's structure and ground state.", "Another structure of this formula, one built by analogy in space group P4_2/n, lies 60 meV per atom below the crystal.", "Another structure of this formula, one from the Materials Project in space group I-4, lies 50 meV per atom below the crystal.", "The magnetic order is undecided, since the lowest states are too close to rank with confidence. Only some starts reach its moments, and DFT often gives such a metal moments that the real one lacks, so this one's may not be real."]}, "run_times": {"this_property": ["r²SCAN single point with independent-particle optics (8 atoms, 672 k-points, 69 empty bands, spin-polarised): 26 min on 16 vCPUs (AMD EPYC)."]}}